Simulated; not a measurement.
{"formula": "Ba6Bi2NS", "space_group": "Fm-3m", "property": "electric field gradients and quadrupole couplings", "method": {"name": "r²SCAN+rVV10", "program": "dft", "known_error": "In our tests on 74 crystals, 83 quadrupole couplings of various elements lay typically 10% from the measured ones, and within 25% four times in five, though small ones can be far off."}, "notes": ["The gradients are for atoms at rest. Vzz is the tensor's principal value of largest size. A coupling is the size of eQVzz/h, for the isotope's tabulated quadrupole moment Q (Stone, IAEA, INDC(NDS)-0833, 2021).", "Spin–orbit coupling is left out, which can move the gradients at and beside Bi. In our tests it moved some heavy elements' by next to nothing, and Bi's in Bi₂Se₃ by over half."], "structure": {"cell": {"a": 11.422}, "sites": [["Ba", "24e", 0.2361, 0, 0], ["Bi", "8c", 0.25, 0.25, 0.25], ["N", "4a", 0, 0, 0], ["S", "4b", 0.5, 0.5, 0.5]], "relaxed_in": "r²SCAN+rVV10", "starting_structure": "a calculated one from the Alexandria database"}, "values": {"sites": {"Ba": {"Vzz_1e21_V_per_m2": -26.3, "asymmetry": 0.0, "Vzz_axis": "along ⟨100⟩ (along its bonds to N and S)", "isotope": "137Ba", "quadrupole_coupling_size_MHz": 150, "highest_NQR_line_MHz": 75.1}, "Bi": {"Vzz_1e21_V_per_m2": 0.0}, "N": {"Vzz_1e21_V_per_m2": 0.0}, "S": {"Vzz_1e21_V_per_m2": 0.0}}}, "ground_state": {"method": "r²SCAN+rVV10", "program": "dft", "energy_above_hull_meV_per_atom": 102, "magnetic_order": "none"}, "notes_on_the_results": {"notes": ["Among the atoms of Ba, Vzz lies along 3 different directions."]}, "run_times": {"this_property": ["r²SCAN+rVV10 single point with electric field gradients (10 atoms, 10×10×10 k-mesh): 10 s on 16 vCPUs (Intel Xeon).", "r²SCAN+rVV10 single point with electric field gradients (10 atoms, 8×8×8 k-mesh): 24 s on 4 vCPUs (Intel Xeon).", "Together these used 4.3 vCPU-minutes."]}}